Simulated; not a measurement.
{"formula": "La4GeBi2Se", "space_group": "P2/m", "property": "Bader charges", "method": {"name": "r²SCAN+rVV10, with Bader's analysis of the density", "program": "our DFT code", "known_error": "In our tests on over 100 crystals, our DFT code's and VASP's mean charges of an element differed by 0.01 e in the median, and by about 0.3 e at most, in perchlorates, where our DFT code's match a calculation with all the electrons."}, "notes": ["Sites are numbered by element in the order of the structure's list, and are given only where an element's atoms differ by 0.05 e or more.", "A Bader charge is not an oxidation state: in a salt it's usually smaller, and in an alloy it also counts how the atoms share the space.", "Our own script averages the atoms' charges, and gives any maximum of the density on a bond between two like atoms of a non-metal or metalloid to those atoms.", "Electrons between the atoms, as in an electride, count as an atom's unless the density has a maximum there.", "The values leave out spin–orbit coupling."], "structure": {"cell": {"a": 7.816, "b": 4.524, "c": 7.871, "beta": 109.31}, "sites": [["La", "2m", 0.2477, 0, 0.7649], ["La", "2n", 0.2401, 0.5, 0.2324], ["Ge", "1a", 0, 0, 0], ["Bi", "1f", 0, 0.5, 0.5], ["Bi", "1g", 0.5, 0, 0.5], ["Se", "1e", 0.5, 0.5, 0]], "relaxed_in": "r²SCAN+rVV10", "starting_structure": "a calculated one from the Alexandria database"}, "values": {"mean_charges_e": {"La": 1.56, "Ge": -1.82, "Bi": -1.51, "Se": -1.4}, "charges_of_unlike_sites_e": {"Bi1": -1.55, "Bi2": -1.48}, "mean_basin_volumes_Å3": {"La": 24.6, "Ge": 38.4, "Bi": 45.1, "Se": 35.8}}, "ground_state": {"method": "r²SCAN+rVV10", "program": "our DFT code", "energy_above_hull_meV_per_atom": 29, "magnetic_order": "none"}, "run_times": {"this_property": ["Our DFT code, r²SCAN+rVV10 single point with Bader charges (8 atoms, 336 k-points): 19 s on 16 vCPUs (AMD EPYC)."]}}